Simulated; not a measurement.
{"formula": "Sr2TaN3", "space_group": "C2/c", "property": "doping limits", "method": {"name": "r²SCAN supercells of the charged native defects, at one k-point, corrected for their size, and set against HSE06's band edges", "program": "VASP 6.6.1, with our DFT code for the band edges and the permittivity, and pydefect 0.10.1 for the correction", "known_error": "Where two crystals' limits differed by 0.75 eV or more, the one with the lower value had reached the higher measured carrier density in 26 of 26 p-type pairs, mostly against three oxides, and 36 of 47 n-type ones, and in wide gaps the limits can be too hopeful by 0.7 eV or more."}, "notes": ["The limits are from vacancies of Sr, Ta and N; interstitial Sr, Ta and N; the antisites N on Sr, N on Ta, Sr on N, Ta on N, Ta on Sr and Sr on Ta. Of the sites of N, only three were calculated. Net charges are in brackets, with any spin. With its electrons paired, each is taken at its usual charges, or, if it has none, at growing charges of both signs, up to one that is too great for it, and beyond 4 only as far as its ions' full charges lead. Unpaired electrons are tried where one of those states has a level for them. A listed state needn't be the defect's stable one anywhere in the gap, and at a high charge may include carriers that the host traps beside it. The supercell has 72 atoms, and its images lie 10.6 Å apart. There, at one mean-value k-point, away from Γ, VASP relaxed 155 defect structures with PBEsol, and then, with r²SCAN, each defect's best at each charge that it held. A relaxation stops, often at its first step in the second functional, once it is predicted to gain under 4 meV more in the first or 8 meV in the second, and that gain is counted. One that runs out of steps may have up to 50 meV left. The size correction (after Kumagai and Oba) uses a static permittivity of 12.4 to 15.8 by axis.", "A limit is the Fermi level at which the first of these native defects costs nothing, and says nothing of whether a dopant dissolves or is shallow.", "The remaining notes are on the crystal's structure and ground state.", "The gap in r²SCAN is typically 20 to 30% too narrow, by our tests."], "values": {"host_band_gap_eV": 3.51, "p_type_limit_above_valence_band_eV": 0.54, "n_type_limit_below_conduction_band_eV": -0.24, "growth_for_these_limits": "the best for each doping", "are_only_lower_bounds": true}, "structure": {"cell": {"a": 6.014, "b": 11.276, "c": 12.593, "beta": 92.23}, "sites": [["Sr", "8f", 0.2309, 0.116, 0.4234], ["Sr", "8f", 0.2445, 0.2013, 0.8594], ["Ta", "8f", 0.2347, 0.4982, 0.3364], ["N", "4e", 0, 0.5822, 0.25], ["N", "4e", 0, 0.9999, 0.25], ["N", "8f", 0.1714, 0.3373, 0.3745], ["N", "8f", 0.2117, 0.0934, 0.0411]], "relaxed_in": "r²SCAN", "starting_structure": "a measured one from the Crystallography Open Database"}, "ground_state": {"method": "r²SCAN", "program": "our DFT code", "energy_above_hull_meV_per_atom": 0, "magnetic_order": "none"}, "notes_on_the_results": {"notes": ["Aligned by the mean electrostatic potential, HSE06's valence-band top lies 0.46 eV below r²SCAN's, and its conduction-band bottom 0.17 eV above r²SCAN's, whose gap is 2.88 eV with the supercell's settings. These values leave out spin–orbit coupling, which hardly changes the ground state's gap. HSE06 can make a gap this wide too narrow, and both limits too hopeful. In our tests the limits were up to 0.7 eV too hopeful in main-group oxides and nitrides, and the gaps fell shortest in salts, while those of titanates and a tantalate were about right. The chemical potentials are bounded by the crystal's competing phases, calculated in our DFT code with r²SCAN at 0 K, and by N₂ at 1000 K and 1 bar, with free energies from CODATA and the NIST-JANAF tables. Any lower form of its own formula is ignored.", "p-type limit: 0.54 eV, counted from the valence-band top into the gap. With the Fermi level there, Ta on Sr (3+) costs nothing. This is in the growth that favours p-type doping most, with chemical potentials, counted from the elements at 0 K, of −0.76 eV for Sr, −3.53 eV for Ta and −1.03 eV for N, in equilibrium with N₂ gas at 1000 K and 1 bar and solid Sr₅TaN₅ (structure by analogy). The limit depends on how stable solid Sr₅TaN₅ really is, for which only a predicted structure was used.", "In that growth, with the Fermi level at the valence-band top, the formation energies, in the order in which the donors would pin it, are −1.62 eV for Ta on Sr (3+), −0.92 eV for the N vacancy (2+, spin 1/2), −0.82 eV for interstitial Sr (2+), −1.51 eV for interstitial Ta (5+), −0.82 eV for the N vacancy (3+), −0.63 eV for Sr on N (4+, spin 1/2), −0.23 eV for Sr on N (3+), 0.07 eV for Sr on N (5+), 0.14 eV for interstitial Ta (4+, spin 1/2), 0.51 eV for Ta on N (6+), 0.13 eV for the N vacancy (+), 0.43 eV for interstitial N (3+), 1.09 eV for Ta on N (5+, spin 1/2), 0.51 eV for Ta on Sr (2+, spin 1/2), 2.28 eV for Ta on N (7+, spin 1/2), 0.69 eV for interstitial N (2+, spin 1/2), 1.73 eV for Ta on N (4+), 3.48 eV for Ta on N (8+), 1.50 eV for Sr on N (2+, spin 1/2), 0.92 eV for interstitial N (+), 3.29 eV for Ta on N (3+, spin 1/2), 3.72 eV for N on Sr (3+), 1.56 eV for interstitial Sr (+, spin 1/2), 3.87 eV for N on Ta (2+, spin 1), 4.60 eV for N on Sr (2+, spin 1/2), 5.25 eV for Ta on N (2+, spin 1), 3.65 eV for Sr on N (+, spin 1), 4.25 eV for N on Ta (+, spin 1/2), 4.91 eV for N on Sr (+) and 7.22 eV for Ta on N (+, spin 1/2). Where a defect costs more at a greater charge, by these energies it never takes that charge with the Fermi level in the gap. Ta on Sr (3+) has 4 N at 1.95 to 2.05 Å, where Sr had 6 N at 2.59 to 2.86 Å (of which 2 N are now 3.18 to 3.65 Å away), and lies 0.4 Å off the site, and one N atom has moved 1.2 Å towards the defect's site.", "n-type limit: −0.24 eV, counted from the conduction-band bottom into the gap, and so inside the band. Only with the Fermi level there would the N vacancy (3−) and the Sr vacancy (2−) cost nothing. In a gap this wide, the error in that edge leaves it open whether n-type doping is hindered. This is in the growth that favours n-type doping most, with chemical potentials, counted from the elements at 0 K, of 0.00 eV for Sr, −1.61 eV for Ta and −2.18 eV for N, in equilibrium with elemental Sr.", "In that growth, with the Fermi level at the conduction-band bottom, the formation energies, in the order in which the acceptors would pin it, are 0.71 eV for the N vacancy (3−), 0.47 eV for the Sr vacancy (2−), 0.50 eV for the N vacancy (2−, spin 1/2), 0.81 eV for Sr on Ta (3−), 1.01 eV for interstitial N (3−), 1.82 eV for the Ta vacancy (5−), 2.61 eV for N on Sr (5−), 2.50 eV for the Ta vacancy (4−, spin 1/2), 3.65 eV for N on Ta (5−, spin 1/2), 0.82 eV for the N vacancy (−, spin 1), 3.37 eV for N on Sr (4−, spin 1/2), 1.78 eV for interstitial N (2−, spin 1/2), 3.59 eV for N on Ta (4−, spin 1), 5.66 eV for N on Ta (6−), 2.97 eV for N on Sr (3−), 2.04 eV for Sr on Ta (2−, spin 1/2), 4.43 eV for N on Ta (3−, spin 1/2), 6.51 eV for Ta on N (4−), 1.77 eV for interstitial N (−), 3.64 eV for N on Sr (2−, spin 1/2), 6.17 eV for Ta on N (3−, spin 1/2), 4.95 eV for N on Ta (2−), 5.78 eV for Ta on N (2−, spin 1), 3.77 eV for Sr on N (−), 5.24 eV for N on Sr (−), 5.99 eV for Ta on N (−, spin 3/2) and 6.21 eV for N on Ta (−, spin 1/2). Where a defect costs more at a greater charge, by these energies it never takes that charge with the Fermi level in the gap. Around the N vacancy (3−), its 2 nearest Ta (at first 1.99 Å away) move about 0.15 Å inwards.", "N on Ta (4+), N on Ta (3+) and the Sr vacancy (−) are left out, since each doesn't hold that charge here, and takes electrons from the valence band or from distant atoms. N on Ta (8−), N on Ta (7−), Sr on N (3−) and Sr on N (2−) are left out, since each doesn't hold that charge here, and gives electrons to the conduction band or to distant atoms. Whether a defect holds a charge was tested only in PBEsol or r²SCAN, so a state that is left out might be held with the Fermi level between r²SCAN's band edge and HSE06's. The n-type limit lies beyond r²SCAN's own band edge, so such a state could pin the Fermi level sooner. A hole or an electron in a wide orbital that is made of a band's own states is taken to move with that band's edge from r²SCAN to HSE06. The formation energies above include that change, which is 0.17 eV for Ta on N (3−, spin 1/2).", "A self-trapped electron in the perfect crystal, which isn't counted here, costs nothing with the Fermi level perhaps 0.22 eV below the conduction-band bottom, so by this method it pins the Fermi level there first.", "The remaining notes are on the crystal's structure and ground state.", "An estimate puts this formula's other structure higher. It rests on a stored DFT result in our DFT code's r²SCAN+rVV10, shifted by a fit to the scale of our DFT code's r²SCAN. Only the shift depends on a structure that a learned potential relaxed."]}, "run_times": {"this_property": ["Our DFT code, r²SCAN single point (24 atoms, 24 k-points): 18 s on 4 vCPUs (AMD EPYC).", "Our DFT code, HSE06 single point with band energies (24 atoms, 24 k-points, bands at 6 k-points): 3.8 min on 16 vCPUs (AMD EPYC).", "Our DFT code, r²SCAN single point with band energies (24 atoms, 50 k-points, bands at 4 k-points): 10 s on 16 vCPUs (AMD EPYC).", "Our DFT code, r²SCAN DFPT Γ-point phonons, permittivity and Born charges with their ground state (24 atoms, 40 k-points, further k-points of its own for the field's response): 67 s on 16 vCPUs (AMD EPYC).", "pydefect, finite-size charge corrections, 219 runs: 2 to 4 s each on 4 vCPUs, summing to 8.7 min.", "Its runs, timed or not, include those on the perfect crystal, and any on an element, but not those behind its hull of competing phases."]}}